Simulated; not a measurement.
{"formula": "Fr2AmO3", "space_group": "Cmc2_1", "property": "orbital make-up of the electronic states", "method": {"name": "r²SCAN, with Löwdin's projections of the states", "program": "our DFT code", "known_error": "In our tests on 61 crystals, our DFT code and VASP agreed within 0.05 eV on a centre and 1 point on a share nine times in ten, but another choice of orbitals often changes a share by 10 to 60% of itself, and typically moves a centre by 0.1 eV, or by 0.3 for an early metal's d and 0.7 for a metal's p."}, "notes": ["Our DFT code projects the states on free atoms' orbitals, made orthogonal by Löwdin's method, and our own script averages over energy, so counts and shares are approximate.", "A shell's centre is the mean energy of the middle 80% of its filled states, over all its element's atoms, and its marks are the means around their 10% and 90% points. Its count includes its share of the bonds, so a formally empty shell has one too.", "What a shell has below the lowest energy that is counted, as in the 2s bands of N, O and F, is left out, so its count can be short.", "Energies are from the valence-band top, and states are counted down to −12 eV. A shell may have gaps between its marks, so its centre is a mean and needn't be a level. Weight in a distant band can pull a mark far out, and the centre too.", "In reality the 5f states of Am are much changed by spin–orbit coupling and by correlation, which are left out, so their figures are only a rough guide.", "The shares of the highest filled and the lowest empty state are means over any states that are degenerate with them. Those within 0.3 eV can differ, since a flatter band nearby can outweigh that state.", "The rest of the states lies in shells that aren't named, such as most elements' outer s, or in no orbital, as between the atoms. Most metals' empty p shells aren't projected on, so their neighbours' counts and shares take in part of that weight.", "The d shell of Am is wide enough to take in part of the neighbours' states, so its weight in the filled states can be too high.", "The remaining notes are on the crystal's structure and ground state.", "Nearly all the compounds of Am and Fr from which the hull is built are copies of like elements' compounds, so a missing competing phase is likelier than usual.", "A partly filled 5f shell has several states in r²SCAN, and a calculation can end in one that is up to 0.1 eV per atom above the lowest, with another gap and another ranking of the magnetic orders. In our tests against measurement, r²SCAN bound trivalent americium too weakly, by about 0.8 eV for each Am atom, and tetravalent by 0.4. So it can make americium divalent where it really isn't.", "The ground state's moments on americium are the spins alone, without the orbital moments that spin–orbit coupling brings. In trivalent americium, the usual kind, the orbital moment cancels the spin, so americium may really have no moment.", "r²SCAN puts the filled 5f levels of americium too high and the empty ones too low, so the real gap may be much wider than r²SCAN's, as it was by 1.5 to 2 eV in our tests of three dioxides.", "The ground state's two gaps alone don't show whether spin–orbit coupling has inverted the bands.", "With spin–orbit coupling a gap in r²SCAN is usually too narrow, unless the bands are inverted, so it needn't be nearer the real one than the gap without.", "r²SCAN can choose the wrong magnetic order, or give one to a crystal that really has none."], "caution": "The crystal's structure or ground state is in some doubt; see the notes after the results.", "values": {"filled_shells": {"Am 6d": {"electrons_per_atom": 1.6, "centre_eV": -3.03, "lower_mark_eV": -6.2, "upper_mark_eV": -1.3}, "Am 5f": {"electrons_per_atom": 5.9, "centre_eV": -1.27, "lower_mark_eV": -2.9, "upper_mark_eV": -0.3}, "O 2p": {"electrons_per_atom": 4.9, "centre_eV": -2.37, "lower_mark_eV": -3.6, "upper_mark_eV": -1.1}}, "shares_within_0.3_eV_of_the_valence_band_top_percent": {"Am 5f": 61, "O 2p": 33, "Am 6d": 2, "the rest": 4}, "shares_within_0.3_eV_of_the_conduction_band_bottom_percent": {"Am 5f": 78, "O 2p": 16, "Am 6d": 3, "the rest": 3}, "shares_of_the_highest_filled_state_percent": {"Am 5f": 49, "O 2p": 47, "the rest": 3}, "shares_of_the_lowest_empty_state_percent": {"Am 5f": 82, "O 2p": 12, "Am 6d": 4, "the rest": 2}, "other_spins_edge_below_the_valence_band_top_eV": 1.22, "other_spins_edge_above_the_conduction_band_bottom_eV": 1.61, "top_and_bottom_have_opposite_spins": false}, "structure": {"cell": {"a": 11.812, "b": 7.652, "c": 6.603}, "sites": [["Fr", "8b", 0.1644, 0.1361, 0], ["Am", "4a", 0, 0.4314, 0.4582], ["O", "4a", 0, 0.1679, 0.4013], ["O", "8b", 0.1166, 0.4835, 0.7161]], "relaxed_in": "r²SCAN", "starting_structure": "a guess, made by putting other elements into another crystal's structure, with its cell estimated from like compounds, by learned potentials and a fit to DFT's volumes"}, "ground_state": {"method": "r²SCAN", "program": "our DFT code", "energy_above_hull_meV_per_atom": 0, "magnetic_order": "ferromagnetic", "kind_of_order_is_decided_in_this_method": false}, "notes_on_the_results": {"notes": ["The remaining notes are on the crystal's structure and ground state.", "The magnetic order is undecided, since the lowest states are too close to rank with confidence."]}, "run_times": {"this_property": ["Our DFT code, r²SCAN single point with density of states (12 atoms, 5×5×5 k-mesh, 9×9×9 k-mesh for the density of states, spin-polarised): 3.1 min on 16 vCPUs (Intel Xeon)."]}}